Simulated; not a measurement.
{"material": "amorphous Ta₀.₆Ga₀.₄O₂.₁ on GaN", "family": "amorphous insulators on GaN and silicon carbide", "design": {"channel": "GaN", "host": "Ta", "guest": "Ga", "share": 0.4, "nitrogen": 0}, "what": "one periodic stack of amorphous Ta₀.₆Ga₀.₄O₂.₁ and GaN(0001), with two interfaces", "formula": "Ga134Ta22H18N120O85", "method": "Quenched from the melt with the learned potential PET-MAD, and partly relaxed in r²SCAN with the channel's inner planes held. The barriers use this stack's line-up, HSE06 edges for the channel, and dielectric-dependent PBE0 edges for the vibrating glass. The channel is two mirrored halves, whose backs are capped with hydrogen and face each other across a gap.", "check_against_measurements": {"summary": "Barriers for holes were compared with 18 photoemission values from three groups, mostly of simple oxides on GaN. A change of insulator within one group's values was 0.63 eV off, against 1.03 eV for predicting no change, but among the metal oxides alone it was hardly better than predicting no change. Barriers for electrons failed the same check (1.6 eV off, no better than no change), and oxynitrides, the interface's own dipole and the other properties are unchecked.", "properties": {"barrier for holes": {"bar": "missed, with an error in a change of 0.63 eV, where 0.5 was allowed and predicting no change gives 1.03", "least_change_taken_as_resolved": "0.65 eV"}}, "failed": {"barrier for electrons": "an error in a change of 1.63 eV, against a bar of 0.50 and 1.60 for predicting no change"}}, "known_limit": "Against 12 measured cases on GaN and SiC, ten of this method's conduction edges were within about 0.8 eV, as often high as low. MgO's was about 3 eV too low, and that of an oxide of Al and Ti 1.5 eV too high. So a change in the barrier for electrons between insulators was no better than predicting none.", "caveats": ["By our own rule, a cell is partly crystallised if its cations' strongest Bragg peak is over half a perfect crystal's. Glassy ones have 0.15 to 0.4 of it, and some lie between.", "The hybrid's gaps of these glasses can miss those of real films by about 2 eV either way. Silica's is 9.9 eV against a measured 8.9 (Afanas'ev and Stesmans, 2000), and MgO's barriers on GaN are 2.3 eV for holes and 0.1 for electrons, against a measured 1.2 and 2.8 (Supardan and colleagues, 2019)."], "against_photoemission": "This very pair wasn't compared. In the check's Ta₂O₅ on GaN, the insulator's conduction edge over the channel's valence edge is 0.78 eV above one group's measured value, and the barrier for holes is 0.44 eV above one group's measured value. This design may miss by another amount.", "quench_ps": 13.8, "partly_crystallised": false, "strongest_bragg_peak_of_the_cations": 0.259, "barriers_ev": {"electrons": 1.241, "holes": 1.663}, "r2scan_gap_at_one_k_point_ev": 2.383, "largest_force_left_ev_angstrom": 0.081, "structure_from_learned_potential": {"lattice_angstrom": [[9.567, 5.524, 0.0], [-9.567, 5.524, 0.0], [0.0, 0.0, 46.901]], "sites_fractional": [["Ga", 0.994, 0.4995, 0.6003], ["Ga", 0.1689, 0.8347, 0.5988], ["Ga", 0.9959, 0.0002, 0.5963], ["Ga", 0.1634, 0.3306, 0.599], ["Ga", 0.3213, 0.6562, 0.5974], ["Ga", 0.3288, 0.1658, 0.5977], ["Ga", 0.4958, 0.502, 0.5988], ["Ga", 0.6655, 0.8315, 0.5986], ["Ga", 0.4971, 0.9988, 0.5967], ["Ga", 0.6611, 0.3257, 0.5967], ["Ga", 0.822, 0.6558, 0.5987], ["Ga", 0.8294, 0.1621, 0.5968], ["N", 0.1585, 0.665, 0.5846], ["N", 0.3307, 0.0007, 0.5838], ["N", 0.1649, 0.1671, 0.5835], ["N", 0.3276, 0.4951, 0.5837], ["N", 0.4926, 0.8267, 0.586], ["N", 0.4964, 0.334, 0.5856], ["N", 0.6621, 0.6638, 0.584], ["N", 0.8298, 0.9978, 0.5831], ["N", 0.6636, 0.1623, 0.5828], ["N", 0.8279, 0.4949, 0.5841], ["N", 0.9952, 0.8277, 0.587], ["N", 0.9977, 0.334, 0.5862], ["Ga", 0.1651, 0.6662, 0.5431], ["Ga", 0.3329, 0.0002, 0.5426], ["Ga", 0.1669, 0.1675, 0.5425], ["Ga", 0.3326, 0.499, 0.5427], ["Ga", 0.4993, 0.8321, 0.5434], ["Ga", 0.4994, 0.3338, 0.5433], ["Ga", 0.666, 0.6661, 0.5429], ["Ga", 0.8327, 0.9996, 0.5423], ["Ga", 0.6665, 0.1663, 0.542], ["Ga", 0.8332, 0.4996, 0.5429], ["Ga", 0.9994, 0.8321, 0.5437], ["Ga", 0.0003, 0.3341, 0.5437], ["N", 0.0, 0.5, 0.5292], ["N", 0.1667, 0.8333, 0.5292], ["N", 0.0, 0.0, 0.5292], ["N", 0.1667, 0.3333, 0.5292], ["N", 0.3333, 0.6667, 0.5292], ["N", 0.3333, 0.1667, 0.5292], ["N", 0.5, 0.5, 0.5292], ["N", 0.6667, 0.8333, 0.5292], ["N", 0.5, 0.0, 0.5292], ["N", 0.6667, 0.3333, 0.5292], ["N", 0.8333, 0.6667, 0.5292], ["N", 0.8333, 0.1667, 0.5292], ["Ga", 0.0, 0.5, 0.4875], ["Ga", 0.1667, 0.8333, 0.4875], ["Ga", 0.0, 0.0, 0.4875], ["Ga", 0.1667, 0.3333, 0.4875], ["Ga", 0.3333, 0.6667, 0.4875], ["Ga", 0.3333, 0.1667, 0.4875], ["Ga", 0.5, 0.5, 0.4875], ["Ga", 0.6667, 0.8333, 0.4875], ["Ga", 0.5, 0.0, 0.4875], ["Ga", 0.6667, 0.3333, 0.4875], ["Ga", 0.8333, 0.6667, 0.4875], ["Ga", 0.8333, 0.1667, 0.4875], ["N", 0.1667, 0.6667, 0.4738], ["N", 0.3333, 1.0, 0.4738], ["N", 0.1667, 0.1667, 0.4738], ["N", 0.3333, 0.5, 0.4738], ["N", 0.5, 0.8333, 0.4738], ["N", 0.5, 0.3333, 0.4738], ["N", 0.6667, 0.6667, 0.4738], ["N", 0.8333, 1.0, 0.4738], ["N", 0.6667, 0.1667, 0.4738], ["N", 0.8333, 0.5, 0.4738], ["N", 0.0, 0.8333, 0.4738], ["N", 1.0, 0.3333, 0.4738], ["Ga", 0.1667, 0.6667, 0.4321], ["Ga", 0.3333, 1.0, 0.4321], ["Ga", 0.1667, 0.1667, 0.4321], ["Ga", 0.3333, 0.5, 0.4321], ["Ga", 0.5, 0.8333, 0.4321], ["Ga", 0.5, 0.3333, 0.4321], ["Ga", 0.6667, 0.6667, 0.4321], ["Ga", 0.8333, 1.0, 0.4321], ["Ga", 0.6667, 0.1667, 0.4321], ["Ga", 0.8333, 0.5, 0.4321], ["Ga", 0.0, 0.8333, 0.4321], ["Ga", 1.0, 0.3333, 0.4321], ["N", 0.0, 0.5, 0.4185], ["N", 0.1667, 0.8333, 0.4185], ["N", 0.0, 0.0, 0.4185], ["N", 0.1667, 0.3333, 0.4185], ["N", 0.3333, 0.6667, 0.4185], ["N", 0.3333, 0.1667, 0.4185], ["N", 0.5, 0.5, 0.4185], ["N", 0.6667, 0.8333, 0.4185], ["N", 0.5, 0.0, 0.4185], ["N", 0.6667, 0.3333, 0.4185], ["N", 0.8333, 0.6667, 0.4185], ["N", 0.8333, 0.1667, 0.4185], ["Ga", 0.0, 0.5, 0.3767], ["Ga", 0.1667, 0.8333, 0.3767], ["Ga", 0.0, 0.0, 0.3767], ["Ga", 0.1667, 0.3333, 0.3767], ["Ga", 0.3333, 0.6667, 0.3767], ["Ga", 0.3333, 0.1667, 0.3767], ["Ga", 0.5, 0.5, 0.3767], ["Ga", 0.6667, 0.8333, 0.3767], ["Ga", 0.5, 0.0, 0.3767], ["Ga", 0.6667, 0.3333, 0.3767], ["Ga", 0.8333, 0.6667, 0.3767], ["Ga", 0.8333, 0.1667, 0.3767], ["N", 0.1667, 0.6667, 0.3631], ["N", 0.3333, 1.0, 0.3631], ["N", 0.1667, 0.1667, 0.3631], ["N", 0.3333, 0.5, 0.3631], ["N", 0.5, 0.8333, 0.3631], ["N", 0.5, 0.3333, 0.3631], ["N", 0.6667, 0.6667, 0.3631], ["N", 0.8333, 1.0, 0.3631], ["N", 0.6667, 0.1667, 0.3631], ["N", 0.8333, 0.5, 0.3631], ["N", 0.0, 0.8333, 0.3631], ["N", 1.0, 0.3333, 0.3631], ["H", 0.3333, 1.0, 0.3413], ["H", 0.1667, 0.1667, 0.3413], ["H", 0.3333, 0.5, 0.3413], ["H", 0.5, 0.8333, 0.3413], ["H", 0.6667, 0.6667, 0.3413], ["H", 0.6667, 0.1667, 0.3413], ["H", 0.8333, 0.5, 0.3413], ["H", 0.0, 0.8333, 0.3413], ["H", 1.0, 0.3333, 0.3413], ["Ga", 0.0028, 0.5026, 0.0062], ["Ga", 0.1728, 0.8431, 0.9983], ["Ga", 0.0015, 0.0022, 0.0009], ["Ga", 0.1719, 0.3302, 0.0008], ["Ga", 0.3342, 0.6672, 0.9984], ["Ga", 0.3397, 0.1712, 0.0018], ["Ga", 0.5062, 0.5055, 0.0008], ["Ga", 0.6689, 0.8346, 0.9995], ["Ga", 0.5019, 0.0046, 0.9979], ["Ga", 0.6707, 0.3334, 0.0002], ["Ga", 0.8348, 0.6703, 0.001], ["Ga", 0.8308, 0.1634, 0.0002], ["N", 0.1685, 0.6725, 0.0129], ["N", 0.3383, 0.0023, 0.0145], ["N", 0.1694, 0.1652, 0.0149], ["N", 0.3354, 0.5011, 0.0141], ["N", 0.5007, 0.8361, 0.0119], ["N", 0.5085, 0.3405, 0.014], ["N", 0.6694, 0.6708, 0.015], ["N", 0.8338, 0.0008, 0.0146], ["N", 0.6674, 0.166, 0.0144], ["N", 0.8361, 0.5027, 0.0142], ["N", 0.0038, 0.8357, 0.0132], ["N", 0.0017, 0.3328, 0.0124], ["Ga", 0.1692, 0.6698, 0.0553], ["Ga", 0.3346, 0.0001, 0.0553], ["Ga", 0.1671, 0.1661, 0.0558], ["Ga", 0.3341, 0.5006, 0.0552], ["Ga", 0.5006, 0.8344, 0.0542], ["Ga", 0.5013, 0.3347, 0.0554], ["Ga", 0.6666, 0.6675, 0.0557], ["Ga", 0.8329, 0.9994, 0.0555], ["Ga", 0.6659, 0.1656, 0.0553], ["Ga", 0.8321, 0.5002, 0.056], ["Ga", 0.0012, 0.834, 0.0549], ["Ga", 0.0, 0.3315, 0.0556], ["N", 0.0, 0.5, 0.069], ["N", 0.1667, 0.8333, 0.069], ["N", 0.0, 0.0, 0.069], ["N", 0.1667, 0.3333, 0.069], ["N", 0.3333, 0.6667, 0.069], ["N", 0.3333, 0.1667, 0.069], ["N", 0.5, 0.5, 0.069], ["N", 0.6667, 0.8333, 0.069], ["N", 0.5, 0.0, 0.069], ["N", 0.6667, 0.3333, 0.069], ["N", 0.8333, 0.6667, 0.069], ["N", 0.8333, 0.1667, 0.069], ["Ga", 0.0, 0.5, 0.1107], ["Ga", 0.1667, 0.8333, 0.1107], ["Ga", 0.0, 0.0, 0.1107], ["Ga", 0.1667, 0.3333, 0.1107], ["Ga", 0.3333, 0.6667, 0.1107], ["Ga", 0.3333, 0.1667, 0.1107], ["Ga", 0.5, 0.5, 0.1107], ["Ga", 0.6667, 0.8333, 0.1107], ["Ga", 0.5, 0.0, 0.1107], ["Ga", 0.6667, 0.3333, 0.1107], ["Ga", 0.8333, 0.6667, 0.1107], ["Ga", 0.8333, 0.1667, 0.1107], ["N", 0.1667, 0.6667, 0.1244], ["N", 0.3333, 1.0, 0.1244], ["N", 0.1667, 0.1667, 0.1244], ["N", 0.3333, 0.5, 0.1244], ["N", 0.5, 0.8333, 0.1244], ["N", 0.5, 0.3333, 0.1244], ["N", 0.6667, 0.6667, 0.1244], ["N", 0.8333, 1.0, 0.1244], ["N", 0.6667, 0.1667, 0.1244], ["N", 0.8333, 0.5, 0.1244], ["N", 0.0, 0.8333, 0.1244], ["N", 1.0, 0.3333, 0.1244], ["Ga", 0.1667, 0.6667, 0.1661], ["Ga", 0.3333, 1.0, 0.1661], ["Ga", 0.1667, 0.1667, 0.1661], ["Ga", 0.3333, 0.5, 0.1661], ["Ga", 0.5, 0.8333, 0.1661], ["Ga", 0.5, 0.3333, 0.1661], ["Ga", 0.6667, 0.6667, 0.1661], ["Ga", 0.8333, 1.0, 0.1661], ["Ga", 0.6667, 0.1667, 0.1661], ["Ga", 0.8333, 0.5, 0.1661], ["Ga", 0.0, 0.8333, 0.1661], ["Ga", 1.0, 0.3333, 0.1661], ["N", 0.0, 0.5, 0.1798], ["N", 0.1667, 0.8333, 0.1798], ["N", 0.0, 0.0, 0.1798], ["N", 0.1667, 0.3333, 0.1798], ["N", 0.3333, 0.6667, 0.1798], ["N", 0.3333, 0.1667, 0.1798], ["N", 0.5, 0.5, 0.1798], ["N", 0.6667, 0.8333, 0.1798], ["N", 0.5, 0.0, 0.1798], ["N", 0.6667, 0.3333, 0.1798], ["N", 0.8333, 0.6667, 0.1798], ["N", 0.8333, 0.1667, 0.1798], ["Ga", 0.0, 0.5, 0.2215], ["Ga", 0.1667, 0.8333, 0.2215], ["Ga", 0.0, 0.0, 0.2215], ["Ga", 0.1667, 0.3333, 0.2215], ["Ga", 0.3333, 0.6667, 0.2215], ["Ga", 0.3333, 0.1667, 0.2215], ["Ga", 0.5, 0.5, 0.2215], ["Ga", 0.6667, 0.8333, 0.2215], ["Ga", 0.5, 0.0, 0.2215], ["Ga", 0.6667, 0.3333, 0.2215], ["Ga", 0.8333, 0.6667, 0.2215], ["Ga", 0.8333, 0.1667, 0.2215], ["N", 0.1667, 0.6667, 0.2351], ["N", 0.3333, 1.0, 0.2351], ["N", 0.1667, 0.1667, 0.2351], ["N", 0.3333, 0.5, 0.2351], ["N", 0.5, 0.8333, 0.2351], ["N", 0.5, 0.3333, 0.2351], ["N", 0.6667, 0.6667, 0.2351], ["N", 0.8333, 1.0, 0.2351], ["N", 0.6667, 0.1667, 0.2351], ["N", 0.8333, 0.5, 0.2351], ["N", 0.0, 0.8333, 0.2351], ["N", 1.0, 0.3333, 0.2351], ["H", 0.3333, 1.0, 0.2569], ["H", 0.1667, 0.1667, 0.2569], ["H", 0.3333, 0.5, 0.2569], ["H", 0.5, 0.8333, 0.2569], ["H", 0.6667, 0.6667, 0.2569], ["H", 0.6667, 0.1667, 0.2569], ["H", 0.8333, 0.5, 0.2569], ["H", 0.0, 0.8333, 0.2569], ["H", 1.0, 0.3333, 0.2569], ["O", 0.4598, 0.5234, 0.6368], ["O", 0.2124, 0.3827, 0.8614], ["O", 0.0337, 0.5575, 0.7446], ["Ta", 0.3253, 0.5057, 0.6628], ["O", 0.8079, 0.6585, 0.9629], ["O", 0.5279, 0.6305, 0.9106], ["O", 0.5051, 0.0271, 0.6357], ["Ta", 0.6813, 0.1828, 0.9366], ["O", 0.2828, 0.5918, 0.7493], ["Ta", 0.671, 0.1369, 0.6607], ["O", 0.8041, 0.7976, 0.8009], ["O", 0.814, 0.8383, 0.9156], ["Ga", 0.1684, 0.2241, 0.928], ["Ga", 0.4807, 0.9928, 0.7203], ["O", 0.3052, 0.6379, 0.9607], ["O", 0.9087, 0.521, 0.8083], ["O", 0.1098, 0.7649, 0.7993], ["Ga", 0.5663, 0.782, 0.6927], ["O", 0.6883, 0.0019, 0.7952], ["Ta", 0.5564, 0.0704, 0.7873], ["O", 0.2299, 0.8512, 0.6373], ["O", 0.5642, 0.9658, 0.8605], ["O", 0.1738, 0.4918, 0.6917], ["Ga", 0.0381, 0.6624, 0.8349], ["O", 0.4856, 0.6045, 0.7867], ["Ta", 0.4509, 0.7254, 0.7614], ["O", 0.223, 0.0995, 0.9174], ["O", 0.9881, 0.0234, 0.9627], ["O", 0.0322, 0.8792, 0.7265], ["O", 0.5102, 0.0362, 0.9582], ["O", 0.3069, 0.3298, 0.6816], ["Ta", 0.6319, 0.3678, 0.8939], ["O", 0.7747, 0.3045, 0.6814], ["Ga", 0.4562, 0.4724, 0.8147], ["O", 0.9659, 0.8276, 0.6626], ["O", 0.5198, 0.1875, 0.9159], ["O", 0.2108, 0.0368, 0.6858], ["O", 0.7228, 0.7727, 0.693], ["O", 0.0207, 0.0468, 0.634], ["O", 0.9674, 0.0633, 0.801], ["O", 0.1539, 0.3272, 0.752], ["O", 0.2055, 0.8898, 0.9604], ["O", 0.2691, 0.4092, 0.9142], ["O", 0.7117, 0.5382, 0.9125], ["O", 0.689, 0.3876, 0.8562], ["Ta", 0.3822, 0.8463, 0.8736], ["Ta", 0.051, 0.3641, 0.8466], ["Ga", 0.3395, 0.5065, 0.9479], ["O", 0.4803, 0.0638, 0.6855], ["O", 0.43, 0.8489, 0.7833], ["O", 0.4639, 0.3751, 0.8864], ["Ta", 0.4015, 0.5102, 0.8826], ["O", 0.951, 0.5118, 0.6387], ["Ga", 0.247, 0.7189, 0.6589], ["O", 0.7165, 0.3225, 0.9632], ["O", 0.203, 0.3263, 0.9627], ["O", 0.5739, 0.5003, 0.7411], ["O", 0.8805, 0.2172, 0.8583], ["O", 0.4932, 0.564, 0.8469], ["O", 0.9294, 0.7346, 0.8487], ["O", 0.165, 0.0895, 0.7648], ["Ga", 0.7506, 0.0461, 0.8725], ["Ta", 0.8522, 0.0041, 0.9359], ["O", 0.1801, 0.3253, 0.6394], ["O", 0.6651, 0.7827, 0.7564], ["Ta", 0.3297, 0.0398, 0.9371], ["O", 0.3929, 0.0613, 0.8008], ["O", 0.6999, 0.0276, 0.6902], ["O", 0.7617, 0.6054, 0.6373], ["O", 0.6943, 0.8418, 0.6362], ["Ga", 0.7755, 0.7668, 0.6567], ["O", 0.4169, 0.7282, 0.668], ["Ta", 0.8057, 0.9544, 0.7779], ["O", 0.3105, 0.3089, 0.8036], ["Ta", 0.4756, 0.4071, 0.7064], ["O", 0.8473, 0.6469, 0.7606], ["O", 0.3716, 0.1819, 0.964], ["O", 0.0194, 0.1277, 0.6897], ["O", 0.6029, 0.4156, 0.6817], ["O", 0.834, 0.9459, 0.858], ["O", 0.8052, 0.1329, 0.9609], ["Ga", 0.2319, 0.9362, 0.8161], ["O", 0.5871, 0.1102, 0.7491], ["O", 0.2449, 0.8301, 0.8465], ["O", 0.677, 0.24, 0.8031], ["O", 0.2358, 0.5827, 0.6339], ["O", 0.8732, 0.0435, 0.7443], ["Ta", 0.2205, 0.0455, 0.7299], ["O", 0.6253, 0.4824, 0.8016], ["Ta", 0.1024, 0.448, 0.7288], ["Ta", 0.0141, 0.7687, 0.6946], ["O", 0.6629, 0.3043, 0.6358], ["O", 0.6913, 0.8338, 0.9604], ["O", 0.1728, 0.7529, 0.6902], ["O", 0.1223, 0.0009, 0.8312], ["O", 0.4998, 0.8349, 0.725], ["O", 0.9321, 0.2916, 0.722], ["Ta", 0.142, 0.231, 0.7851], ["O", 0.3549, 0.6712, 0.8791], ["O", 0.3456, 0.9137, 0.9061], ["O", 0.8027, 0.1482, 0.6355], ["O", 0.7167, 0.0425, 0.9116], ["O", 0.4516, 0.5667, 0.6982], ["Ta", 0.928, 0.8896, 0.8342], ["O", 0.0627, 0.534, 0.854], ["O", 0.9916, 0.1448, 0.9136], ["O", 0.3094, 0.1484, 0.6374], ["O", 0.3773, 0.2312, 0.7255], ["O", 0.0723, 0.3357, 0.8078], ["O", 0.7718, 0.3174, 0.9075], ["Ga", 0.7277, 0.4067, 0.819], ["Ta", 0.1462, 0.1533, 0.6614], ["Ta", 0.7906, 0.4627, 0.6608], ["O", 0.8709, 0.5836, 0.6941], ["Ga", 0.3452, 0.0241, 0.6569], ["O", 0.3101, 0.9499, 0.7372], ["Ta", 0.6766, 0.6184, 0.7705], ["Ga", 0.9881, 0.6242, 0.775], ["O", 0.5142, 0.5376, 0.9615], ["Ta", 0.6896, 0.6725, 0.9363], ["Ga", 0.8709, 0.1153, 0.7091]]}, "structure_after_r2scan": {"lattice_angstrom": [[9.567, 5.524, 0.0], [-9.567, 5.524, 0.0], [0.0, 0.0, 46.901]], "sites_fractional": [["Ga", 0.9969, 0.5016, 0.5998], ["Ga", 0.1719, 0.8361, 0.5991], ["Ga", 0.9986, 0.004, 0.597], ["Ga", 0.1672, 0.3342, 0.599], ["Ga", 0.3251, 0.6595, 0.5972], ["Ga", 0.3313, 0.1676, 0.5972], ["Ga", 0.4993, 0.5046, 0.5981], ["Ga", 0.6676, 0.8335, 0.5986], ["Ga", 0.4999, 0.0018, 0.5964], ["Ga", 0.6644, 0.3291, 0.597], ["Ga", 0.8256, 0.6588, 0.5984], ["Ga", 0.8322, 0.1646, 0.5964], ["N", 0.1616, 0.6669, 0.5845], ["N", 0.3329, 0.0022, 0.5837], ["N", 0.1674, 0.1697, 0.5835], ["N", 0.3306, 0.4979, 0.5835], ["N", 0.4957, 0.8299, 0.5859], ["N", 0.4992, 0.3357, 0.5854], ["N", 0.6656, 0.6668, 0.5838], ["N", 0.8323, 0.9998, 0.5832], ["N", 0.6663, 0.1657, 0.5827], ["N", 0.8305, 0.4974, 0.584], ["N", 0.9987, 0.8318, 0.5873], ["N", 0.0009, 0.3362, 0.586], ["Ga", 0.1655, 0.6666, 0.543], ["Ga", 0.333, 0.0003, 0.5425], ["Ga", 0.1671, 0.1678, 0.5425], ["Ga", 0.3328, 0.4993, 0.5426], ["Ga", 0.4997, 0.8326, 0.5434], ["Ga", 0.5, 0.3341, 0.5432], ["Ga", 0.6666, 0.6667, 0.5428], ["Ga", 0.833, 0.9998, 0.5424], ["Ga", 0.6668, 0.1668, 0.542], ["Ga", 0.8334, 0.4998, 0.5429], ["Ga", 0.9999, 0.8328, 0.5439], ["Ga", 0.0008, 0.3345, 0.5436], ["N", 0.0, 0.5, 0.5292], ["N", 0.1667, 0.8333, 0.5292], ["N", 0.0, 0.0, 0.5292], ["N", 0.1667, 0.3333, 0.5292], ["N", 0.3333, 0.6667, 0.5292], ["N", 0.3333, 0.1667, 0.5292], ["N", 0.5, 0.5, 0.5292], ["N", 0.6667, 0.8333, 0.5292], ["N", 0.5, 0.0, 0.5292], ["N", 0.6667, 0.3333, 0.5292], ["N", 0.8333, 0.6667, 0.5292], ["N", 0.8333, 0.1667, 0.5292], ["Ga", 0.0, 0.5, 0.4875], ["Ga", 0.1667, 0.8333, 0.4875], ["Ga", 0.0, 0.0, 0.4875], ["Ga", 0.1667, 0.3333, 0.4875], ["Ga", 0.3333, 0.6667, 0.4875], ["Ga", 0.3333, 0.1667, 0.4875], ["Ga", 0.5, 0.5, 0.4875], ["Ga", 0.6667, 0.8333, 0.4875], ["Ga", 0.5, 0.0, 0.4875], ["Ga", 0.6667, 0.3333, 0.4875], ["Ga", 0.8333, 0.6667, 0.4875], ["Ga", 0.8333, 0.1667, 0.4875], ["N", 0.1667, 0.6667, 0.4738], ["N", 0.3333, 1.0, 0.4738], ["N", 0.1667, 0.1667, 0.4738], ["N", 0.3333, 0.5, 0.4738], ["N", 0.5, 0.8333, 0.4738], ["N", 0.5, 0.3333, 0.4738], ["N", 0.6667, 0.6667, 0.4738], ["N", 0.8333, 1.0, 0.4738], ["N", 0.6667, 0.1667, 0.4738], ["N", 0.8333, 0.5, 0.4738], ["N", 0.0, 0.8333, 0.4738], ["N", 1.0, 0.3333, 0.4738], ["Ga", 0.1667, 0.6667, 0.4321], ["Ga", 0.3333, 1.0, 0.4321], ["Ga", 0.1667, 0.1667, 0.4321], ["Ga", 0.3333, 0.5, 0.4321], ["Ga", 0.5, 0.8333, 0.4321], ["Ga", 0.5, 0.3333, 0.4321], ["Ga", 0.6667, 0.6667, 0.4321], ["Ga", 0.8333, 1.0, 0.4321], ["Ga", 0.6667, 0.1667, 0.4321], ["Ga", 0.8333, 0.5, 0.4321], ["Ga", 0.0, 0.8333, 0.4321], ["Ga", 1.0, 0.3333, 0.4321], ["N", 0.0, 0.5, 0.4185], ["N", 0.1667, 0.8333, 0.4185], ["N", 0.0, 0.0, 0.4185], ["N", 0.1667, 0.3333, 0.4185], ["N", 0.3333, 0.6667, 0.4185], ["N", 0.3333, 0.1667, 0.4185], ["N", 0.5, 0.5, 0.4185], ["N", 0.6667, 0.8333, 0.4185], ["N", 0.5, 0.0, 0.4185], ["N", 0.6667, 0.3333, 0.4185], ["N", 0.8333, 0.6667, 0.4185], ["N", 0.8333, 0.1667, 0.4185], ["Ga", 0.0, 0.5, 0.3767], ["Ga", 0.1667, 0.8333, 0.3767], ["Ga", 0.0, 0.0, 0.3767], ["Ga", 0.1667, 0.3333, 0.3767], ["Ga", 0.3333, 0.6667, 0.3767], ["Ga", 0.3333, 0.1667, 0.3767], ["Ga", 0.5, 0.5, 0.3767], ["Ga", 0.6667, 0.8333, 0.3767], ["Ga", 0.5, 0.0, 0.3767], ["Ga", 0.6667, 0.3333, 0.3767], ["Ga", 0.8333, 0.6667, 0.3767], ["Ga", 0.8333, 0.1667, 0.3767], ["N", 0.1667, 0.6667, 0.3631], ["N", 0.3333, 1.0, 0.3631], ["N", 0.1667, 0.1667, 0.3631], ["N", 0.3333, 0.5, 0.3631], ["N", 0.5, 0.8333, 0.3631], ["N", 0.5, 0.3333, 0.3631], ["N", 0.6667, 0.6667, 0.3631], ["N", 0.8333, 1.0, 0.3631], ["N", 0.6667, 0.1667, 0.3631], ["N", 0.8333, 0.5, 0.3631], ["N", 0.0, 0.8333, 0.3631], ["N", 1.0, 0.3333, 0.3631], ["H", 0.3333, 1.0, 0.3413], ["H", 0.1667, 0.1667, 0.3413], ["H", 0.3333, 0.5, 0.3413], ["H", 0.5, 0.8333, 0.3413], ["H", 0.6667, 0.6667, 0.3413], ["H", 0.6667, 0.1667, 0.3413], ["H", 0.8333, 0.5, 0.3413], ["H", 0.0, 0.8333, 0.3413], ["H", 1.0, 0.3333, 0.3413], ["Ga", 0.0025, 0.501, 0.0056], ["Ga", 0.1718, 0.8408, 0.9985], ["Ga", 0.0005, 0.0003, 0.0008], ["Ga", 0.1711, 0.3281, 0.0009], ["Ga", 0.3328, 0.6642, 0.9984], ["Ga", 0.3389, 0.1691, 0.0015], ["Ga", 0.5048, 0.5032, 0.0009], ["Ga", 0.6678, 0.8321, 0.9995], ["Ga", 0.5006, 0.0023, 0.9979], ["Ga", 0.6702, 0.3314, 0.0001], ["Ga", 0.8335, 0.6677, 0.0009], ["Ga", 0.8292, 0.1608, 0.0001], ["N", 0.1681, 0.6707, 0.0129], ["N", 0.3377, 0.0007, 0.0144], ["N", 0.1688, 0.1629, 0.0148], ["N", 0.3345, 0.4987, 0.0143], ["N", 0.4997, 0.8338, 0.0118], ["N", 0.5077, 0.3381, 0.0138], ["N", 0.6686, 0.669, 0.015], ["N", 0.8328, 0.9988, 0.0144], ["N", 0.6665, 0.1639, 0.0143], ["N", 0.8355, 0.5006, 0.014], ["N", 0.0025, 0.8335, 0.0131], ["N", 0.0007, 0.3308, 0.0123], ["Ga", 0.1689, 0.6695, 0.0553], ["Ga", 0.3346, 0.0, 0.0552], ["Ga", 0.167, 0.1657, 0.0557], ["Ga", 0.334, 0.5004, 0.0552], ["Ga", 0.5004, 0.8342, 0.0541], ["Ga", 0.5011, 0.3344, 0.0553], ["Ga", 0.6665, 0.6674, 0.0557], ["Ga", 0.8328, 0.9992, 0.0554], ["Ga", 0.6656, 0.1653, 0.0552], ["Ga", 0.832, 0.5, 0.0559], ["Ga", 0.0009, 0.8337, 0.0549], ["Ga", 0.9999, 0.3312, 0.0555], ["N", 0.0, 0.5, 0.069], ["N", 0.1667, 0.8333, 0.069], ["N", 0.0, 0.0, 0.069], ["N", 0.1667, 0.3333, 0.069], ["N", 0.3333, 0.6667, 0.069], ["N", 0.3333, 0.1667, 0.069], ["N", 0.5, 0.5, 0.069], ["N", 0.6667, 0.8333, 0.069], ["N", 0.5, 0.0, 0.069], ["N", 0.6667, 0.3333, 0.069], ["N", 0.8333, 0.6667, 0.069], ["N", 0.8333, 0.1667, 0.069], ["Ga", 0.0, 0.5, 0.1107], ["Ga", 0.1667, 0.8333, 0.1107], ["Ga", 0.0, 0.0, 0.1107], ["Ga", 0.1667, 0.3333, 0.1107], ["Ga", 0.3333, 0.6667, 0.1107], ["Ga", 0.3333, 0.1667, 0.1107], ["Ga", 0.5, 0.5, 0.1107], ["Ga", 0.6667, 0.8333, 0.1107], ["Ga", 0.5, 0.0, 0.1107], ["Ga", 0.6667, 0.3333, 0.1107], ["Ga", 0.8333, 0.6667, 0.1107], ["Ga", 0.8333, 0.1667, 0.1107], ["N", 0.1667, 0.6667, 0.1244], ["N", 0.3333, 1.0, 0.1244], ["N", 0.1667, 0.1667, 0.1244], ["N", 0.3333, 0.5, 0.1244], ["N", 0.5, 0.8333, 0.1244], ["N", 0.5, 0.3333, 0.1244], ["N", 0.6667, 0.6667, 0.1244], ["N", 0.8333, 1.0, 0.1244], ["N", 0.6667, 0.1667, 0.1244], ["N", 0.8333, 0.5, 0.1244], ["N", 0.0, 0.8333, 0.1244], ["N", 1.0, 0.3333, 0.1244], ["Ga", 0.1667, 0.6667, 0.1661], ["Ga", 0.3333, 1.0, 0.1661], ["Ga", 0.1667, 0.1667, 0.1661], ["Ga", 0.3333, 0.5, 0.1661], ["Ga", 0.5, 0.8333, 0.1661], ["Ga", 0.5, 0.3333, 0.1661], ["Ga", 0.6667, 0.6667, 0.1661], ["Ga", 0.8333, 1.0, 0.1661], ["Ga", 0.6667, 0.1667, 0.1661], ["Ga", 0.8333, 0.5, 0.1661], ["Ga", 0.0, 0.8333, 0.1661], ["Ga", 1.0, 0.3333, 0.1661], ["N", 0.0, 0.5, 0.1798], ["N", 0.1667, 0.8333, 0.1798], ["N", 0.0, 0.0, 0.1798], ["N", 0.1667, 0.3333, 0.1798], ["N", 0.3333, 0.6667, 0.1798], ["N", 0.3333, 0.1667, 0.1798], ["N", 0.5, 0.5, 0.1798], ["N", 0.6667, 0.8333, 0.1798], ["N", 0.5, 0.0, 0.1798], ["N", 0.6667, 0.3333, 0.1798], ["N", 0.8333, 0.6667, 0.1798], ["N", 0.8333, 0.1667, 0.1798], ["Ga", 0.0, 0.5, 0.2215], ["Ga", 0.1667, 0.8333, 0.2215], ["Ga", 0.0, 0.0, 0.2215], ["Ga", 0.1667, 0.3333, 0.2215], ["Ga", 0.3333, 0.6667, 0.2215], ["Ga", 0.3333, 0.1667, 0.2215], ["Ga", 0.5, 0.5, 0.2215], ["Ga", 0.6667, 0.8333, 0.2215], ["Ga", 0.5, 0.0, 0.2215], ["Ga", 0.6667, 0.3333, 0.2215], ["Ga", 0.8333, 0.6667, 0.2215], ["Ga", 0.8333, 0.1667, 0.2215], ["N", 0.1667, 0.6667, 0.2351], ["N", 0.3333, 1.0, 0.2351], ["N", 0.1667, 0.1667, 0.2351], ["N", 0.3333, 0.5, 0.2351], ["N", 0.5, 0.8333, 0.2351], ["N", 0.5, 0.3333, 0.2351], ["N", 0.6667, 0.6667, 0.2351], ["N", 0.8333, 1.0, 0.2351], ["N", 0.6667, 0.1667, 0.2351], ["N", 0.8333, 0.5, 0.2351], ["N", 0.0, 0.8333, 0.2351], ["N", 1.0, 0.3333, 0.2351], ["H", 0.3333, 1.0, 0.2569], ["H", 0.1667, 0.1667, 0.2569], ["H", 0.3333, 0.5, 0.2569], ["H", 0.5, 0.8333, 0.2569], ["H", 0.6667, 0.6667, 0.2569], ["H", 0.6667, 0.1667, 0.2569], ["H", 0.8333, 0.5, 0.2569], ["H", 0.0, 0.8333, 0.2569], ["H", 1.0, 0.3333, 0.2569], ["O", 0.4734, 0.5318, 0.6359], ["O", 0.2057, 0.3767, 0.8617], ["O", 0.0521, 0.5648, 0.7457], ["Ta", 0.3431, 0.5177, 0.6625], ["O", 0.8033, 0.6526, 0.9629], ["O", 0.5207, 0.6215, 0.9111], ["O", 0.5101, 0.0368, 0.6352], ["Ta", 0.678, 0.1781, 0.9365], ["O", 0.3071, 0.5961, 0.7453], ["Ta", 0.6771, 0.1492, 0.66], ["O", 0.8136, 0.8046, 0.7993], ["O", 0.8098, 0.8321, 0.9155], ["Ga", 0.1637, 0.2158, 0.9286], ["Ga", 0.4755, 0.9993, 0.7211], ["O", 0.3002, 0.6295, 0.9609], ["O", 0.9125, 0.5203, 0.8082], ["O", 0.1104, 0.7669, 0.7997], ["Ga", 0.5948, 0.8225, 0.6901], ["O", 0.686, 0.9986, 0.7945], ["Ta", 0.5567, 0.0716, 0.7873], ["O", 0.2363, 0.8531, 0.6373], ["O", 0.5602, 0.9584, 0.8607], ["O", 0.1904, 0.508, 0.69], ["Ga", 0.0391, 0.6629, 0.8354], ["O", 0.5008, 0.6215, 0.7867], ["Ta", 0.4661, 0.7369, 0.7594], ["O", 0.2174, 0.091, 0.9174], ["O", 0.9849, 0.0178, 0.9625], ["O", 0.0322, 0.8887, 0.7244], ["O", 0.5074, 0.0312, 0.9581], ["O", 0.3212, 0.3384, 0.68], ["Ta", 0.6284, 0.3628, 0.8934], ["O", 0.7843, 0.3136, 0.6814], ["Ga", 0.4631, 0.4833, 0.8136], ["O", 0.9743, 0.8366, 0.6591], ["O", 0.5162, 0.1826, 0.9156], ["O", 0.214, 0.0329, 0.6845], ["O", 0.7364, 0.7877, 0.6923], ["O", 0.0237, 0.0615, 0.6342], ["O", 0.9691, 0.0707, 0.8013], ["O", 0.1552, 0.3352, 0.752], ["O", 0.2034, 0.8845, 0.9606], ["O", 0.2643, 0.4, 0.9141], ["O", 0.7053, 0.5308, 0.9126], ["O", 0.6888, 0.3885, 0.8558], ["Ta", 0.3786, 0.839, 0.8741], ["Ta", 0.0459, 0.3622, 0.8471], ["Ga", 0.3371, 0.5007, 0.9475], ["O", 0.4886, 0.0696, 0.6854], ["O", 0.4271, 0.8513, 0.7805], ["O", 0.4598, 0.369, 0.8855], ["Ta", 0.3953, 0.5021, 0.8825], ["O", 0.96, 0.516, 0.6381], ["Ga", 0.2606, 0.7255, 0.6598], ["O", 0.7143, 0.3182, 0.963], ["O", 0.2019, 0.3204, 0.9629], ["O", 0.5785, 0.5035, 0.7417], ["O", 0.8753, 0.2129, 0.858], ["O", 0.487, 0.5631, 0.8469], ["O", 0.9267, 0.7335, 0.8478], ["O", 0.1633, 0.0953, 0.7652], ["Ga", 0.7473, 0.0414, 0.8724], ["Ta", 0.8481, 0.9984, 0.9358], ["O", 0.191, 0.3346, 0.639], ["O", 0.6769, 0.7895, 0.7545], ["Ta", 0.3264, 0.0334, 0.937], ["O", 0.3954, 0.0612, 0.8024], ["O", 0.7159, 0.0365, 0.6882], ["O", 0.7692, 0.6089, 0.637], ["O", 0.6982, 0.8447, 0.6362], ["Ga", 0.7817, 0.7693, 0.6562], ["O", 0.4344, 0.742, 0.6677], ["Ta", 0.8121, 0.9625, 0.7772], ["O", 0.3149, 0.3204, 0.8025], ["Ta", 0.4876, 0.4173, 0.7061], ["O", 0.8553, 0.6472, 0.76], ["O", 0.3699, 0.1769, 0.9638], ["O", 0.0439, 0.1355, 0.6924], ["O", 0.6212, 0.4289, 0.6827], ["O", 0.8309, 0.9428, 0.8573], ["O", 0.8019, 0.128, 0.9608], ["Ga", 0.2328, 0.9358, 0.817], ["O", 0.585, 0.1174, 0.7494], ["O", 0.2416, 0.8257, 0.8472], ["O", 0.678, 0.2419, 0.8028], ["O", 0.2512, 0.5933, 0.6341], ["O", 0.8752, 0.0575, 0.7441], ["Ta", 0.2179, 0.0566, 0.7299], ["O", 0.633, 0.4918, 0.8016], ["Ta", 0.117, 0.4595, 0.7274], ["Ta", 0.0368, 0.7945, 0.6916], ["O", 0.6701, 0.3128, 0.6362], ["O", 0.6871, 0.8288, 0.9603], ["O", 0.1931, 0.77, 0.6907], ["O", 0.1237, 0.0029, 0.8313], ["O", 0.5146, 0.8534, 0.7239], ["O", 0.9491, 0.3044, 0.7184], ["Ta", 0.1435, 0.2405, 0.7853], ["O", 0.3483, 0.6632, 0.8798], ["O", 0.3443, 0.9077, 0.9066], ["O", 0.807, 0.1558, 0.635], ["O", 0.7127, 0.0363, 0.9115], ["O", 0.4675, 0.5745, 0.6968], ["Ta", 0.9295, 0.8909, 0.8338], ["O", 0.0581, 0.5318, 0.8549], ["O", 0.988, 0.1394, 0.9136], ["O", 0.312, 0.1495, 0.6369], ["O", 0.3757, 0.2379, 0.7243], ["O", 0.0722, 0.3413, 0.8081], ["O", 0.7671, 0.3104, 0.907], ["Ga", 0.7303, 0.4094, 0.8187], ["Ta", 0.1583, 0.1635, 0.6607], ["Ta", 0.8051, 0.4748, 0.6613], ["O", 0.897, 0.6054, 0.6922], ["Ga", 0.3503, 0.0263, 0.6569], ["O", 0.3071, 0.9603, 0.7374], ["Ta", 0.6877, 0.6265, 0.7701], ["Ga", 0.9944, 0.6254, 0.7752], ["O", 0.5113, 0.5323, 0.9617], ["Ta", 0.6847, 0.6665, 0.9364], ["Ga", 0.8867, 0.125, 0.7077]]}, "definitions": "The barrier for holes is the channel's valence edge less the insulator's, and that for electrons is the insulator's conduction edge less the channel's. By our own rule, the glass's valence edge passes over one filled level for every 20 anions, which in oxides usually puts it 0.2 to 0.7 eV under the highest, and with nitrogen can put it further. Its conduction edge passes over up to as many empty levels that are spread over fewer than ten atoms.", "run_times": ["r²SCAN and HSE06 on the channel's crystal (4 atoms): 11 s on 16 vCPUs (Intel Xeon).", "melt, quench and vibrations of the glass with PET-MAD, 6 runs (105 atoms): 2,636 to 2,889 s each on 4 vCPUs (AMD EPYC).", "r²SCAN relaxation of the glass in the DFT code, 6 runs (105 atoms): 192 to 932 s each on 16 vCPUs (AMD EPYC, Intel Xeon).", "levels of the glass in the DFT code, once with HSE06 and twice with dielectric-dependent PBE0, 6 runs (105 atoms): 303 to 545 s each on 16 vCPUs (AMD EPYC, Intel Xeon).", "melt and quench of the insulator on the channel with PET-MAD, 10 runs (289 atoms): 1,461 to 2,188 s each on 16 vCPUs (AMD EPYC).", "r²SCAN relaxation of the stack in the DFT code, 10 runs (379 atoms): 429 to 656 s each on 16 vCPUs (AMD EPYC, Intel Xeon)."]}